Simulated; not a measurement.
{"formula": "K2B12F12", "space_group": "C2/c", "property": "refractive index and optical absorption", "method": {"name": "r²SCAN by independent particles, moved to HSE06's gap, without excitons, local fields, phonons or spin–orbit coupling", "program": "dft", "known_error": "In our tests on 54 crystals with direct gaps over 1.2 eV, it missed the refractive index measured below the gap by 3% on average, while Abbe numbers were about a quarter too high, and absorption near the edge was often only half the measured."}, "notes": ["The onsets share the error of HSE06's gap. In our tests on 150 semiconductors to which it gave 1 to 4 eV, HSE06 missed the measured gap by 0.3 eV on average, and was up to about 1 eV too narrow in ionic ones.", "The remaining notes are on the crystal's structure and ground state.", "The gap in r²SCAN is typically 20 to 30% too narrow, by our tests."], "structure": {"cell": {"a": 8.239, "b": 14.244, "c": 11.358, "beta": 93.24}, "sites": [["K", "4a", 0, 0, 0], ["K", "4e", 0, 0.3319, 0.25], ["B", "8f", 0.0329, 0.3298, 0.901], ["B", "8f", 0.0707, 0.2285, 0.8131], ["B", "8f", 0.0709, 0.4307, 0.8124], ["B", "8f", 0.1326, 0.2669, 0.672], ["B", "8f", 0.1332, 0.3921, 0.6713], ["B", "8f", 0.1969, 0.3298, 0.8031], ["F", "8f", 0.0615, 0.3312, 0.0213], ["F", "8f", 0.1217, 0.1429, 0.8595], ["F", "8f", 0.135, 0.487, 0.3604], ["F", "8f", 0.1411, 0.1654, 0.1565], ["F", "8f", 0.2393, 0.2119, 0.6127], ["F", "8f", 0.2454, 0.4436, 0.6128]], "relaxed_in": "r²SCAN", "starting_structure": "a calculated one from the Materials Project"}, "values": {"refractive_index_at_long_wavelengths": 1.56, "electronic_permittivity": 2.44, "refractive_index_at_589_nm": 1.58, "birefringence_at_long_wavelengths": 0.001, "birefringence_at_589_nm": 0.001, "abbe_number": 53, "onset_of_direct_absorption_at_1_per_μm_eV": 6.82, "onset_above_band_gap_eV": 2.86, "onset_of_direct_absorption_at_10_per_μm_eV": 7.96, "direct_absorption_at_589_nm_per_μm": 0, "efficiency_of_an_ideal_solar_cell_0.5_μm_thick_by_direct_absorption_percent": 0.0}, "ground_state": {"method": "r²SCAN", "program": "dft", "energy_above_hull_meV_per_atom": 105, "magnetic_order": "none"}, "notes_on_the_results": {"notes": ["Every transition is moved up by 0.92 eV, which makes the least direct gap 3.98 eV, as in HSE06. That is also its band gap, to within 0.02 eV.", "The transition across r²SCAN's least direct gap, at Γ, is forbidden or nearly so: its Kane energy 2|p|²/m is under 0.01 eV. No transition at that point up to 3.0 eV higher has a mean Kane energy of 1 eV.", "Direct absorption that is under 1 per μm, but can still matter in a thick piece, begins at the least direct gap of 3.98 eV.", "Some polarisation reaches 1 per μm at 6.79 eV, and at 7.12 eV all of them do, a spread of 0.32 eV. The first polarisation lies at 16° from a and the last at 34° from c, 69° apart. In between, the strongest absorption falls back to 1.5 per μm, at 6.92 eV.", "Up to 11 eV, the mean ε₂, smoothed by 0.1 eV, has a peak of 16 at 8.4 eV."]}, "run_times": {"this_property": ["HSE06 single point with band energies (52 atoms, 12 k-points, bands at 5 k-points): 27 s on 32 vCPUs (AMD EPYC).", "r²SCAN single point with independent-particle optics (52 atoms, 24 k-points, 284 bands, k·p interpolation between the k-points): 39 s on 16 vCPUs (AMD EPYC).", "r²SCAN single point with independent-particle optics (52 atoms, 24 k-points, 1 k-point for the optics, 79 empty bands): 24 s on 16 vCPUs (AMD EPYC).", "Together these used 31 vCPU-minutes."]}}